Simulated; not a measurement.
{"formula": "Y4Ir7Si6", "space_group": "Im-3m", "property": "plasma frequency and Fermi velocity", "method": {"name": "r²SCAN", "program": "The DFT code and BoltzTraP2 26.3.1", "known_error": "In our tests on 28 metals, its plasma frequencies missed the measured ones by 13% in the median and were mostly too high, most of all in the magnets Fe and FeSn, at 1.7 and 2.6 times the measured."}, "notes": ["BoltzTraP2 interpolated the bands from 84 irreducible k-points. The sums over the Fermi surface are at 300 K, without spin–orbit coupling. The plasma frequency is Drude's, unscreened. All electrons are taken to have one mean free path λ, which isn't calculated. Correlations that make electrons heavier are left out."], "structure": {"cell": {"a": 8.258}, "sites": [["Y", "8c", 0.25, 0.25, 0.25], ["Ir", "2a", 0, 0, 0], ["Ir", "12d", 0.25, 0, 0.5], ["Si", "12e", 0.3283, 0, 0]], "relaxed_in": "r²SCAN", "starting_structure": "a calculated one from the Alexandria database"}, "values": {"plasma_frequency_eV": 2.61, "rms_fermi_velocity_1e5_m_per_s": 3.4, "resistivity_times_mean_free_path_1e-16_ohm_m2": 26.0}, "ground_state": {"method": "r²SCAN", "program": "dft", "energy_above_hull_meV_per_atom": 63, "magnetic_order": "none"}, "notes_on_the_results": {"notes": ["On their own k-mesh, these sums have 0.37 states per eV and atom at the Fermi level."]}, "run_times": {"this_property": ["r²SCAN single point with band energies (17 atoms, 6×6×6 k-mesh, bands at 20 k-points): 27 s on 4 vCPUs (Intel Xeon).", "r²SCAN single point with band energies, 4 runs (17 atoms, 6×6×6 k-mesh): from 10 s (bands at 35 k-points) to 25 s (bands at 320 k-points) on 16 vCPUs, summing to 81 s.", "BoltzTraP2, band interpolation and Boltzmann transport, 3 runs (17 atoms, 6 bands): from 3 s (20 irreducible k-points) to 4 s (84 irreducible k-points) on 4 vCPUs (AMD EPYC), summing to 11 s.", "Together these used 24 vCPU-minutes."]}}